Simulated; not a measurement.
{"formula": "As2Se3", "space_group": "C2/m", "property": "a dopant's or impurity's charge states, levels and formation energy", "of": {"defect": "interstitial Na"}, "series": ["Guests between the atoms in As2Se3 (C2/m)", "Na between the atoms in different crystals"], "results": {"r²SCAN+rVV10": {"method": {"name": "r²SCAN+rVV10 supercell at one k-point, searched from several starting structures in PBEsol, corrected for its size, and set against HSE06's band edges, with the energies of the states that are stable or nearly so from a larger supercell of 100 atoms at four k-points", "program": "VASP 6.6.1 for the supercells and the alignment of the band edges, and our DFT code for the host's permittivities, gap in HSE06 and competing phases, with our own scripts for the search, the relaxations and the size correction", "known_error": "As it's run here, against 10 measured levels of interstitials (all in Si or Ge), this method was 0.08 eV off on average, or 7% of the gap (18% at worst), where guessing mid-gap is 27% off. Any that it didn't find in the gap (2) count as at its edge. That passed our mark. For impurities of all sorts it missed our pass mark in Ge, since it lacked over a fifth of the levels and it often mistook the change from one guest to another: 29 levels were 24% of the gap off on average, and mostly too high. The tests of the method as it's run here weren't blind: the calculation, and our rules for which values count, were refined after results on those cases had been seen, though nothing was fitted to them. Formation energies were checked only for 8 interstitial 3d metals in Si, and were 0.43 eV (16%) from measured ones on average, and mostly too low.", "formation_energies": "They are VASP's, all raised by 0.02 eV, which is our DFT code's difference from it on single points at a charge of +1, each with its own elements. That is because VASP's PAW files here are lighter."}, "values": {"host_band_gap_in_HSE06_eV": 1.06, "stable_charges": [1, 0], "transition_levels": [{"charges": "+1/0", "rests_on": "a hydrogen-like model with r²SCAN's band mass", "above_valence_band_eV": 1.06, "below_conduction_band_eV": 0.0, "kind": "shallow donor"}], "formation_energy_with_fermi_level_at_valence_band_top_eV": {"+1": 0.16, "0": 1.22}, "formation_energy_with_fermi_level_in_mid_gap_eV": 0.69, "growth_for_these_energies": {"favours_the_defect": "most", "chemical_potentials_from_elements_at_0_K_eV": {"Na": -2.15}, "in_equilibrium_with": ["elemental As", "solid NaAsSe₂ from the Materials Project"]}}, "bader_charges": {"method": "Bader's partition of r²SCAN+rVV10's density in our DFT code, on VASP's structures and spins, in units of e. They are usually much smaller than formal charges.", "by_the_cell's_charge": {"+1": {"guest": 0.83, "nearest_neighbours": [{"element": "As", "count": 2, "mean_charge": 0.62, "in_the_perfect_crystal": 0.66}, {"element": "Se", "count": 6, "mean_charge": -0.5, "in_the_perfect_crystal": -0.39}]}}}, "second_code": {"method": "Our DFT code repeated the stable states in r²SCAN+rVV10 as single points on VASP's structures and spins, with its own PAW files and its own energies of the elements. It then searched each for a lower electronic state, with the spin free and the atoms held. The structures, the band edges, any change in a larger supercell and any hydrogen-like estimate are taken from the first calculation, so those aren't checked.", "formation_energy_from_the_elements_in_mid_gap": {"VASP_eV": -1.48, "dft_eV": -1.46, "difference_as_percent": 1.4}, "search_by_charge": {"+1": "It found no state more than 0.05 eV lower."}}}, "HSE06": {"method": {"name": "HSE06 supercell at one k-point, with the atoms relaxed from where r²SCAN+rVV10 left them after a search in PBEsol, and corrected for its size, with r²SCAN+rVV10's changes of energy in a larger supercell of 100 atoms at four k-points", "program": "Our DFT code, after the semilocal runs in VASP 6.6.1, with our own scripts for the search, the relaxations and the size correction", "known_error": "As it's run here, against 9 measured levels of interstitials (all in Si or Ge), this method was 0.13 eV off on average, or 12% of the gap (28% at worst), where guessing mid-gap is 26% off. Any that it didn't find in the gap (2) count as at its edge. That missed our pass mark, since it lacked over a fifth of the levels. It gave no value for 1 more. For impurities of all sorts it missed our pass mark in Ge, since it lacked over a fifth of the levels and it often mistook the change from one guest to another: 30 levels were 24% of the gap off on average, and mostly too high. The tests of the method as it's run here weren't blind: the calculation, and our rules for which values count, were refined after results on those cases had been seen, though nothing was fitted to them."}, "values": {"host_band_gap_eV": 1.02, "stable_charges": [1, 0], "transition_levels": [{"charges": "+1/0", "rests_on": "a hydrogen-like model with r²SCAN's band mass", "above_valence_band_eV": 1.02, "below_conduction_band_eV": 0.0, "kind": "shallow donor"}]}}, "DD-RSH-CAM": {"method": {"name": "DD-RSH-CAM supercell at one k-point, with the atoms relaxed from where r²SCAN+rVV10 left them after a search in PBEsol, and corrected for its size, with r²SCAN+rVV10's changes of energy in a larger supercell of 100 atoms at four k-points", "program": "Our DFT code, after the semilocal runs in VASP 6.6.1, with our own scripts for the search, the relaxations and the size correction", "known_error": "As it's run here, against 9 measured levels of interstitials (all in Si or Ge), this method was 0.23 eV off on average, or 20% of the gap (54% at worst), and mostly too high, where guessing mid-gap is 26% off. Any that it didn't find in the gap (2) count as at its edge. That missed our pass mark, since it lacked over a fifth of the levels. It gave no value for 1 more. For impurities of all sorts it missed our pass mark in Ge, since it lacked over a fifth of the levels and it often mistook the change from one guest to another: 30 levels were 23% of the gap off on average, and mostly too high. The tests of the method as it's run here weren't blind: the calculation, and our rules for which values count, were refined after results on those cases had been seen, though nothing was fitted to them."}, "values": {"host_band_gap_eV": 0.94, "stable_charges": [1, 0], "transition_levels": [{"charges": "+1/0", "rests_on": "a hydrogen-like model with r²SCAN's band mass", "above_valence_band_eV": 0.94, "below_conduction_band_eV": 0.0, "kind": "shallow donor"}]}}}, "agreement": "The functionals r²SCAN+rVV10, HSE06 and DD-RSH-CAM agree that this defect can turn positive (a donor level), and that it is stable at a charge of +1 and 0. A level counts here however deep it is, and needn't dope the crystal. The one level that can be compared is (+1/0): r²SCAN+rVV10, HSE06 and DD-RSH-CAM make it shallow by the same hydrogen-like model, and differ by under 1% of the gap. These results aren't independent: the hybrids start from r²SCAN+rVV10's structures and spins, or from each other's, and try no other charge, and r²SCAN+rVV10 takes HSE06's band edges.", "formation_energy_from_the_elements_in_mid_gap": {"about": "The guest comes from its element at 0 K, and any atom that it replaces returns to its own, so no compound limits their chemical potentials. The Fermi level is in the middle of HSE06's gap, and each method has its own lowest charge there. The elements have r²SCAN's structures and magnetic orders in each method, but for weak moments and moves worth under 0.05 eV, and any change that r²SCAN found in a larger supercell is added in each. Unless it's noted otherwise, the r²SCAN and rev-vdW-DF2 values are VASP's, shifted by our DFT code's difference from it on single points in r²SCAN. The HSE06 value comes from the same code and supercells as its levels, with no dispersion forces. The rev-vdW-DF2 value comes from single points in VASP on r²SCAN's structures and spins, at each charge within 0.5 eV of the lowest in r²SCAN. HSE06's and rev-vdW-DF2's formation energies haven't been checked against measurements.", "r²SCAN+rVV10": {"program": "VASP, shifted towards our DFT code", "charge": 1, "energy_eV": -1.46}, "HSE06": {"program": "our DFT code", "charge": 1, "energy_eV": -1.35, "by_charge_with_fermi_level_at_valence_band_top_eV": {"+1": -1.86}}, "rev-vdW-DF2": {"program": "VASP, shifted towards our DFT code", "charge": 1, "energy_eV": -1.19}, "agreement": {"on_the_sign": "they agree", "spread_eV": 0.27, "spread_as_percent_of_the_mean_size": 20}}, "explaining_quantities": {"about": "These are for the first supercell, and the charges that came out stable, except those whose energy is only an estimate. Each functional relaxes from the last one's structure, and stops once it's predicted to gain under 8 meV more (16 in r²SCAN, after its first step), so distances may be a few hundredths of an Å off its own minimum, or still the last one's. One k-point can split bonds that should be equal, by as much as 6% for a soft centre in a narrow gap, and so a splitting of that size doesn't show a real distortion. A guest's move off its site may be false too. Orbitals are Kohn–Sham ones at the supercell's one k-point, which misses the band edges, and count from that functional's own valence-band top with no correction for the cell's charge, so they aren't transition levels. The nearest atoms needn't all be bonded.", "host_band_edges_on_r²SCAN+rVV10's_structure_with_the_mean_potentials_aligned": {"r²SCAN+rVV10": {"valence_band_top_eV": 0.0, "conduction_band_bottom_eV": 0.74}, "HSE06": {"valence_band_top_eV": -0.15, "conduction_band_bottom_eV": 0.91}}, "host_static_permittivity_in_r²SCAN_principal_values": [13.2, 77.5, 100.7], "r²SCAN+rVV10": {"moments_and_shares": "within VASP's atomic spheres", "by_charge": {"+1": {"nearest_atoms_Å": {"Se": [2.77, 2.77, 2.77, 2.78, 2.9, 2.91], "As": [3.21, 3.22]}, "largest_move_of_a_host_atom_Å": 0.23, "the_cell's_moment_μB": 0, "highest_filled_orbital": {"eV": -0.13, "percent_on_the_guest": 0}, "lowest_empty_orbital": {"eV": 1.01, "percent_on_the_guest": 0}}}}, "HSE06": {"moments_and_shares": "Hirshfeld's and Voronoi's, in our DFT code", "by_charge": {"+1": {"nearest_atoms_Å": {"Se": [2.8, 2.8, 2.81, 2.81, 2.92, 2.92], "As": [3.28, 3.29]}, "largest_move_of_a_host_atom_Å": 0.29, "the_cell's_moment_μB": 0, "highest_filled_orbital": {"eV": -0.21, "percent_on_the_guest": 0}, "lowest_empty_orbital": {"eV": 1.35, "percent_on_the_guest": 0}}}}, "DD-RSH-CAM": {"moments_and_shares": "Hirshfeld's and Voronoi's, in our DFT code", "by_charge": {"+1": {"nearest_atoms_Å": {"Se": [2.79, 2.79, 2.79, 2.79, 2.88, 2.88], "As": [3.22, 3.23]}, "largest_move_of_a_host_atom_Å": 0.22, "the_cell's_moment_μB": 0, "highest_filled_orbital": {"eV": -0.15, "percent_on_the_guest": 0}, "lowest_empty_orbital": {"eV": 1.29, "percent_on_the_guest": 0}}}}}, "structure": {"host": {"relaxed_in": "r²SCAN+rVV10", "relaxed_by": "our DFT code", "cell": {"a": 13.681, "b": 3.733, "c": 9.505, "beta": 94.74}, "sites": [["As", "4i", 0.1153, 0, 0.4327], ["As", "4i", 0.2954, 0, 0.8623], ["Se", "4i", 0.131, 0, 0.966], ["Se", "4i", 0.2728, 0, 0.3345], ["Se", "4i", 0.4666, 0, 0.7111]], "starting_structure": "a measured one from the Crystallography Open Database"}, "defect_in_r²SCAN+rVV10": {"supercell_vectors_Å": [[-0.808, 0.0, 9.471], [6.841, -9.333, 0.016], [6.841, 9.333, 0.016]], "the_16_nearest_atoms_from_the_guest_by_charge_Å": {"+1": [["Se", 1.96, 1.93, -0.34], ["Se", 1.96, -1.93, -0.33], ["Se", -1.97, -1.92, 0.33], ["Se", -1.97, 1.92, 0.33], ["Se", 0.23, 0.0, 2.89], ["Se", -0.26, 0.0, -2.89], ["As", 2.89, 0.0, 1.39], ["As", -2.9, 0.0, -1.38], ["Se", 0.25, -3.66, 2.7], ["Se", -0.26, 3.66, -2.7], ["Se", 0.25, 3.66, 2.7], ["Se", -0.27, -3.66, -2.71], ["Se", 3.48, 0.0, -3.15], ["Se", -3.49, 0.0, 3.15], ["As", 1.27, 1.89, 4.13], ["As", 1.27, -1.89, 4.14]]}}}, "notes": {"on all the methods": ["Charges from +1 to −1 were calculated, in a supercell of 50 atoms whose images lie 9.5 Å apart. There, at one mean-value k-point, away from Γ, VASP relaxed 32 defect structures with PBEsol, and then, with r²SCAN+rVV10, the best at each charge that the defect held. A relaxation stops, often at its first step in the second functional, once it is predicted to gain under 4 meV more in the first or 8 meV in the second (16 after its first step), and that gain is counted. One that runs out of steps may have up to 50 meV left. The size correction (after Kumagai and Oba) uses a static permittivity of 13 to 101 by axis. Of the structures in PBEsol, 12 began from random places, at a charge of +1. Where PBEsol left other forms near the best there, the lowest few were relaxed in r²SCAN+rVV10 too. That stage found no clearly lower state that is counted.", "Only its likeliest places and some random ones were calculated, so a lower one may have been missed.", "A guest that takes a host atom's site, and leaves that atom between the others, can count as this defect too, but the search often misses such forms. The values aren't compared with those of the two as separate defects, which may cost less.", "Only the nearest neighbours are listed, so longer bonds may be left out.", "Every value leaves out spin–orbit coupling, which in r²SCAN+rVV10 hardly changes the host's gap.", "The host was relaxed with its symmetry kept. On a coarser k-mesh that both codes took, VASP's gap with the supercell's PAW files differs from our DFT code's in HSE06 by −0.013 eV (−1.2%), and in DD-RSH-CAM by +0.009 eV (+0.9%).", "DD-RSH-CAM's share of exact exchange comes from the electronic permittivity in r²SCAN, and wasn't made self-consistent. Fitted to the screening in the random-phase approximation on r²SCAN's bands, its inverse range is 1.22 Å⁻¹.", "The search can still miss a lower structure. In 91 settled defects of a random sample, twelve further random starting structures at each charge that they held lowered the least energy at some Fermi level by over 0.1 eV in 11, in r²SCAN's first supercell. The median of those falls was 0.4 eV (17% of the gap), and the largest 1.9 eV. Counting unstable charges too, 27 of 424 states fell by over 0.1 eV. This record's values include no such further random structures.", "To scale any error here, 0.1 eV is 9.4% of this crystal's gap in HSE06. The tests and other runs of ours that the methods' notes cite mostly used earlier builds of the programs."], "on r²SCAN+rVV10": ["Aligned by the mean electrostatic potential, HSE06's valence-band top lies 0.15 eV below r²SCAN+rVV10's, and its conduction-band bottom 0.17 eV above r²SCAN+rVV10's, whose gap is 0.74 eV with the supercell's settings. Unless it is said below, a deep level stays put while those edges move, so its depth changes by that edge's shift.", "With r²SCAN+rVV10, VASP also relaxed the states that are stable or nearly so in a larger supercell, of 100 atoms whose images lie 13.7 Å apart, and corrected them likewise. That changed their energies by −0.03 eV at +1. In that cell they and the perfect crystal were last relaxed with four k-points in place of one, which by itself changed their energies by up to 0.01 eV. The results include those changes, while the structures are the first cell's. Any other charge takes the change of the nearest one that was repeated. Counting from the valence-band top, the first cell alone gave (+1/0) shallow, under 0.01 eV from the conduction-band bottom by a hydrogen-like model.", "The level (+1/0) is shallow: no deeper state of its electron was found by a search that began in PBEsol, and a hydrogen-like model with a calculated band mass of 0.19 free-electron masses binds it by under 0.01 eV.", "At a charge of +1, it has 6 Se at 2.77 to 2.91 Å and 2 As at 3.21 Å.", "From its element at 0 K, whatever else that would form, it costs 2.15 eV less.", "The chemical potentials rest on energies at 0 K in r²SCAN+rVV10, by our DFT code, of the elements, the host and any competing phases, each relaxed within its symmetry and searched for lower magnetic states in small cells. Those phases were picked from lists of known and predicted crystals by earlier calculations and learned potentials' estimates, so one may have been missed. Unmeasured cells that seem to be only the host with a little of the guest weren't counted.", "By these energies, which may misrank them, this crystal lies at least 14 meV per atom above another form of its formula. Competing phases that are at least four fifths that formula were raised by as much for that part of their atoms, or that difference would count many times over."], "on HSE06": ["Our DFT code then relaxed the perfect cell and two of the defect's structures in HSE06, on the same lattice but without dispersion forces. The perfect cell's atoms moved by up to 0.03 Å, which gained 0.09 eV, and the defect's structures were given the same moves beforehand. The valence-band top and the gap of 1.02 eV are HSE06's by our DFT code for the crystal's own cell, whose atoms were relaxed likewise, but on a k-mesh and with its symmetry kept. That narrowed the gap by 0.04 eV.", "At each structure's end our DFT code searched for a lower electronic state, with the net spin free. The atoms were held in that search, so it can miss a state that is lower only once they have moved. For the states that count it found none more than 0.03 eV lower.", "With r²SCAN+rVV10, VASP also relaxed the states that are stable or nearly so in a larger supercell, of 100 atoms whose images lie 13.7 Å apart, and corrected them likewise. That changed their energies by −0.03 eV at +1. In that cell they and the perfect crystal were last relaxed with four k-points in place of one, which by itself changed their energies by up to 0.01 eV. HSE06 wasn't run in that cell, and its energies at those charges are given the same changes. Any other charge takes the change of the nearest one that was repeated.", "As the Fermi level rises through the gap, the defect's charge goes from +1 to 0. (+1/0) is shallow: no deeper state of its electron was found, and a hydrogen-like model with a calculated band mass of 0.19 free-electron masses binds it by under 0.01 eV. No negative state was found to be stable in the gap.", "Counting from the valence-band top, the study from r²SCAN+rVV10's energies, in HSE06's gap of 1.06 eV on r²SCAN's structure, has (+1/0) shallow, under 0.01 eV from the conduction-band bottom by a hydrogen-like model.", "At a charge of +1, it has 6 Se at 2.80 to 2.92 Å and 2 As at 3.28 Å.", "In HSE06 some of the charge is in a band at a charge of 0, so that state is left out.", "The defect's own relaxation in HSE06 gained 0.08 eV at +1.", "These further numbers aren't settled. A state at a charge of 0 isn't counted, since some of the charge is in a band. If it is counted, then by HSE06's own states, at +1 and 0, (+1/0) lies 0.10 eV inside the conduction band. The energy of so spread an electron depends on the cell. At its one k-point, the perfect crystal's lowest empty level lies 0.33 eV above the conduction-band bottom, and the electron gains up to 0.11 eV by exchange with itself.", "A shallow level's depth isn't the hybrid's own, since the model takes the mass and permittivity that the study in r²SCAN used."], "on DD-RSH-CAM": ["Our DFT code then relaxed the perfect cell and two of the defect's structures in DD-RSH-CAM, on the same lattice but without dispersion forces. The perfect cell's atoms moved by up to 0.02 Å, which gained 0.05 eV, and the defect's structures were given the same moves beforehand. The valence-band top and the gap of 0.94 eV are DD-RSH-CAM's by our DFT code for the crystal's own cell, whose atoms were relaxed likewise, but on a k-mesh and with its symmetry kept. That narrowed the gap by 0.02 eV. DD-RSH-CAM's share of exact exchange falls from 100% at short range to 6% at long range, which is the inverse of the crystal's electronic permittivity, and is half way between at 0.4 Å.", "At each structure's end our DFT code searched for a lower electronic state, with the net spin free. The atoms were held in that search, so it can miss a state that is lower only once they have moved. For the states that count it found none more than 0.03 eV lower.", "With r²SCAN+rVV10, VASP also relaxed the states that are stable or nearly so in a larger supercell, of 100 atoms whose images lie 13.7 Å apart, and corrected them likewise. That changed their energies by −0.03 eV at +1. In that cell they and the perfect crystal were last relaxed with four k-points in place of one, which by itself changed their energies by up to 0.01 eV. DD-RSH-CAM wasn't run in that cell, and its energies at those charges are given the same changes. Any other charge takes the change of the nearest one that was repeated.", "As the Fermi level rises through the gap, the defect's charge goes from +1 to 0. (+1/0) is shallow: no deeper state of its electron was found, and a hydrogen-like model with a calculated band mass of 0.19 free-electron masses binds it by under 0.01 eV. No negative state was found to be stable in the gap.", "Counting from the valence-band top, the study from r²SCAN+rVV10's energies, in HSE06's gap of 1.1 eV, has (+1/0) shallow, under 0.01 eV from the conduction-band bottom by a hydrogen-like model.", "At a charge of +1, it has 6 Se at 2.79 to 2.88 Å and 2 As at 3.23 Å.", "In DD-RSH-CAM some of the charge is in a band at a charge of 0, so that state is left out.", "The defect's own relaxation in DD-RSH-CAM gained 0.02 eV at +1.", "These further numbers aren't settled. A state at a charge of 0 isn't counted, since some of the charge is in a band. If it is counted, then by DD-RSH-CAM's own states, at +1 and 0, (+1/0) lies 0.11 eV inside the conduction band. The energy of so spread an electron depends on the cell. At its one k-point, the perfect crystal's lowest empty level lies 0.32 eV above the conduction-band bottom, and the electron gains up to 0.10 eV by exchange with itself.", "A shallow level's depth isn't the hybrid's own, since the model takes the mass and permittivity that the study in r²SCAN used."]}, "run_times": ["HSE06 single point, with a search for lower states, in our DFT code (50 atoms): 281 s on 8 vCPUs (Intel Xeon).", "HSE06 relaxation, with a search for lower states, in our DFT code, 4 runs (50 to 51 atoms): 245 to 984 s each on 8 vCPUs (AMD EPYC, Intel Xeon).", "HSE06 band edges of the host in our DFT code (10 atoms): 22 s on 16 vCPUs (AMD EPYC).", "HSE06 relaxation of the host's own cell in our DFT code (10 atoms): 69 s on 8 vCPUs (AMD EPYC).", "HSE06 band edges of the host in our DFT code (10 atoms): 39 s on 8 vCPUs (AMD EPYC).", "DD-RSH-CAM single point, with a search for lower states, in our DFT code (50 atoms): 1,062 s on 8 vCPUs (Intel Xeon).", "DD-RSH-CAM relaxation, with a search for lower states, in our DFT code, 3 runs (50 to 51 atoms): 587 to 1,133 s each on 8 vCPUs (AMD EPYC, Intel Xeon).", "DD-RSH-CAM band edges of the host in our DFT code (10 atoms): 30 s on 16 vCPUs (AMD EPYC).", "DD-RSH-CAM relaxation of the host's own cell in our DFT code (10 atoms): 66 s on 8 vCPUs (AMD EPYC).", "DD-RSH-CAM band edges of the host in our DFT code (10 atoms): 181 s on 8 vCPUs (Intel Xeon).", "HSE06 single point of a reference in our DFT code (1 atoms): 14 s on 8 vCPUs (AMD EPYC).", "r²SCAN+rVV10 single point, with a search for lower states, in our DFT code, 2 runs (50 to 51 atoms): 47 to 145 s each on 8 vCPUs (Intel Xeon).", "r²SCAN+rVV10 single point of a reference in our DFT code (1 atoms): 5 s on 8 vCPUs (Intel Xeon)."]}